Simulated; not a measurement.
{"formula": "Li3Cu2FeO6", "space_group": "C2/m", "property": "relaxed structure and formation energy", "method": {"name": "r²SCAN+U (U = 3 eV on Cu and 2.5 eV on Fe)", "program": "dft", "known_error": "On oxides, oxysalts and halides of mono- and divalent Cu in our tests, each left out of the fit of its elements' energies, it missed measured formation enthalpies by 0.02 eV per atom on average. Its competing phases and elements may have used any of our builds. Put on one zero, their energies agreed within 0.13 meV per atom in nine of ten, but about one magnetic run in fifty ended in another state."}, "notes": ["A learned potential took the relaxation's first steps, and DFT finished it. No distortion of lower symmetry was looked for, except any that an order of spins or orbitals brings, so the crystal may be unstable against one.", "The hull is built from a list of measured and predicted phases of these elements, in the same method. Most of those were relaxed by a learned potential and then loosely by DFT, which in a few left the potential's cell as it was.", "The energies of the metals with a U, and of O₂, F₂ and Cl₂, each have a shift that is fitted to measured formation enthalpies.", "A label such as Li1 counts that element's sites, in the structure's order.", "The formation energy is relative to bcc Li, Cu's fitted energy, Fe's fitted energy and O₂'s fitted energy.", "Our list of phases has no other structure of this formula, so none was compared.", "The relaxed crystal is itself among the listed phases, one from the Materials Project.", "Its gap is called direct or indirect in the zone of the magnetic cell, which is twice as large as the crystal's primitive cell and folds its bands.", "In our tests on ten oxides and oxychlorides of divalent Cu, the gap in r²SCAN with a U missed measured ones by 0.4 eV on average, and was from 1.0 too narrow to 0.4 too wide.", "r²SCAN+U can choose the wrong magnetic order, or give one to a crystal that really has none.", "Where Cu is beyond divalent, the gap and the moments can be false: r²SCAN with a U gave both to LaCuO₃, whose films are paramagnetic metals (Wang et al., arXiv:2504.07369, 2025)."], "values": {"formation_energy_eV_per_atom": -1.472, "energy_above_hull_meV_per_atom": 18, "band_gap_eV": 0.83, "gap_is_direct": false, "least_direct_gap_eV": 0.96, "density_g_per_cm3": 4.73, "volume_Å3_per_atom": 8.76, "magnetic_order": "antiferromagnetic", "kind_of_order_is_decided_in_this_method": true, "net_moment_μB_per_formula_unit": 0.0, "dimensions_of_bonding": 3, "is_polar": false, "nearest_neighbours_Å": {"Cu–O": 1.99, "Fe–O": 2.02, "Li–O": 2.04}, "neighbours": {"Li1 and Li2": "6 O at 2.04 to 2.16 Å [LiO₆ octahedron, angles 86 to 94°]", "Cu": "6 O (3 at 1.99, 2 at 2.01 and 1 at 2.02 Å) [CuO₆ octahedron, angles 87 to 94°]", "Fe": "6 O (4 at 2.02 and 2 at 2.03 Å) [FeO₆ octahedron]", "O1": "2 Cu at 2.01 Å, 1 Fe at 2.03 Å and 3 Li (1 at 2.04 and 2 at 2.14 Å)", "O2": "3 Cu at 1.99 Å and 3 Li (2 at 2.12 and 1 at 2.14 Å)", "O3": "1 Cu at 2.02 Å, 2 Fe at 2.02 Å and 3 Li (2 at 2.10 and 1 at 2.16 Å)"}, "shortest_distances_of_other_pairs_Å": {"Li–Li": 2.85, "Li–Cu": 2.88, "Cu–Cu": 2.89, "Fe–Fe": 2.91, "Cu–Fe": 2.91, "Li–Fe": 2.92}, "lowest_mixture_of_other_formulas": [{"formula": "LiCuO2", "space_group": "P2_1/c", "share_of_atoms": 0.667, "formation_energy_eV_per_atom": -1.26, "structure_is_from": "OQMD"}, {"formula": "LiFeO2", "space_group": "I4_1/amd", "share_of_atoms": 0.333, "formation_energy_eV_per_atom": -1.949, "structure_is_from": "the Materials Project"}], "energy_above_that_mixture_meV_per_atom": 18}, "structure": {"cell": {"a": 12.737, "b": 2.912, "c": 5.837, "beta": 103.77}, "sites": [["Li", "2a", 0, 0, 0], ["Li", "4i", 0.3292, 0, 0.667], ["Cu", "4i", 0.3329, 0, 0.1649], ["Fe", "2c", 0, 0, 0.5], ["O", "4i", 0.1641, 0, 0.5971], ["O", "4i", 0.1725, 0, 0.0709], ["O", "4i", 0.4961, 0, 0.2572]], "relaxed_in": "r²SCAN+U (U = 3 eV on Cu and 2.5 eV on Fe)", "before_relaxation": {"source": "a calculated one from the Materials Project", "space_group": "C2/m", "cell": {"a": 12.887, "b": 2.952, "c": 5.918, "beta": 103.61}, "sites": [["Li", "2a", 0, 0, 0], ["Li", "4i", 0.3288, 0, 0.664], ["Cu", "4i", 0.3323, 0, 0.1666], ["Fe", "2c", 0, 0, 0.5], ["O", "4i", 0.165, 0, 0.5954], ["O", "4i", 0.1716, 0, 0.0701], ["O", "4i", 0.4968, 0, 0.2615]]}}, "notes_on_the_results": {"notes": ["Through its 6 O, Li1 shares edges with 6 Li, 4 Cu and 2 Fe, and corners with 2 Cu and 4 Fe. Through its 6 O, Li2 shares edges with 6 Li, 4 Cu and 2 Fe, and corners with 5 Cu and 1 Fe. Through its 6 O, Cu shares edges with 6 Li, 4 Cu and 2 Fe, and corners with 6 Li. Through its 6 O, Fe shares edges with 6 Li, 4 Cu and 2 Fe, and corners with 6 Li.", "Occupations of the d shells' natural orbitals, out of 1 for each spin, with U = 3 eV on Cu and 2.5 eV on Fe: Cu, majority 1.00 × 3, 0.99 × 2 and minority 1.00 × 2, 0.99, 0.57, 0.55; Fe, majority 1.00 × 3, 0.99 × 2 and minority 0.29, 0.27, 0.09 × 2, 0.08."]}, "run_times": {"relaxation_and_ground_state": ["r²SCAN+U single point, 12 runs (12 atoms): from 7 s (120 k-points, spin-polarised, light settings) to 35 s (96 k-points, spin-polarised) on 4 vCPUs, summing to 4.1 min.", "r²SCAN+U single point, 18 runs (spin-polarised): from 6 s (24 atoms, 60 k-points, light settings) to 51 s (48 atoms, 60 k-points, light settings) on 16 vCPUs, summing to 6.1 min.", "r²SCAN+U search for the lowest filling of the orbitals, 2 runs (12 atoms, 30 k-points, spin-polarised, light settings): 79 s to 3.5 min each on 4 vCPUs (Intel Xeon).", "r²SCAN+U relaxation, 2 runs (12 atoms, 200 k-points, spin-polarised): 15 s (6 steps) and 16 s (7 steps) on 16 vCPUs (Intel Xeon).", "r²SCAN+U single point (12 atoms, 135 k-points, spin-polarised, light settings): 27 s on 4 vCPUs (Intel Xeon).", "r²SCAN+U single point with band energies, 2 runs (24 atoms, 180 k-points, spin-polarised): 14 s (bands at 42 k-points) and 66 s (bands at 169 k-points) on 16 vCPUs.", "Together these used 2.7 vCPU-hours."]}}